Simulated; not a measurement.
{"formula": "Ni6Ir2Si", "space_group": "C2/m", "property": "magnetocrystalline anisotropy and orbital moments", "method": {"name": "r²SCAN with spin–orbit coupling, in the projected form, by second variation, summed by tetrahedra, without the spins' canting", "program": "dft", "known_error": "On 20 ferromagnetic metals in our tests, given their measured structures and orders, it had the measured easy direction for 16 and the anisotropy constant within a factor of two for 10, but another order can reverse its sign. r²SCAN has no unique form for spins that can tilt. On 60 random magnets with small cells, in the DFT code but with smearing, older PAW data and coarser k-meshes, the spin–orbit part in its multicollinear form, which we trust less, differed from the projected form's by a median of 21%, and had the other sign for 6."}, "notes": ["The anisotropy field is 2K/M, the magnetic hardness is √(K/μ₀M²), and the bound on the energy product is for a coercivity as large as that field.", "With so heavy an element, second variation can be a third off a self-consistent result.", "The anisotropy is for 0 K, and includes the dipolar energy. We haven't tested the orbital moments against measurements.", "An element's sites are numbered as they come in the structure.", "The remaining notes are on the crystal's structure and ground state.", "r²SCAN can give a metal moments that are too large, or that the real one lacks, and can choose the wrong order."], "structure": {"cell": {"a": 11.071, "b": 3.572, "c": 5.566, "beta": 109.64}, "sites": [["Ni", "4i", 0.1144, 0, 0.6744], ["Ni", "4i", 0.2235, 0, 0.3319], ["Ni", "4i", 0.3277, 0, 0.0014], ["Ir", "4i", 0.4446, 0, 0.6798], ["Si", "2a", 0, 0, 0]], "relaxed_in": "r²SCAN", "starting_structure": "a calculated one from the Alexandria database"}, "values": {"anisotropy_constant_MJ_per_m3": 4.47, "anisotropy_energy_meV_per_magnetic_atom": 0.48, "easy_axis": "[1 0 0.77]", "hard_axis": "[−0.03 0 1]", "direction_is_clear_of_the_k_point_error": true, "anisotropy_field_T": 24, "magnetic_hardness_parameter": 5.02, "bound_on_the_energy_product_kJ_per_m3": 44, "spin_magnetisation_T": 0.47, "orbital_moments_μB": {"spins along [1 0 0.77]": {"Ni1": 0.027, "Ni2": 0.036, "Ni3": 0.046, "Ir": 0.037}, "spins along b": {"Ni1": 0.03, "Ni2": 0.031, "Ni3": 0.017, "Ir": 0.031}}}, "ground_state": {"method": "r²SCAN", "program": "dft", "energy_above_hull_meV_per_atom": 65, "magnetic_order": "ferromagnetic"}, "notes_on_the_results": {"notes": ["Spin–orbit coupling is added to the collinear state by second variation. In r²SCAN the spin moments within atomic spheres are Ni1 0.63, Ni2 0.64, Ni3 0.71, Ir 0.31 μB. The magnetic atoms are taken to be those of Ni1, Ni2 and Ni3.", "The easiest direction is [1 0 0.77]. Spins along b cost 0.48 meV per magnetic atom more, and along [−0.03 0 1], the hardest, 0.77. The barrier between the first two is K = 4.47 MJ/m³, to within about 0.26 from the k-points and how they are summed.", "In meV per magnetic atom, the energy along b less that along [1 0 0.77] is made of +0.54 from spin–orbit coupling in second variation with smearing, −0.06 from removing the smearing and +0.00 from the dipolar fields between the atoms (without a sample's shape). Half the change in each element's spin–orbit energy is Ni −0.17, Ir +0.56, Si +0.00. That splits what two elements cause together equally between them, and would add up to the first part if second order were exact.", "Orbital moments are means over a site's atoms, projected on orthogonalised (Löwdin) atomic orbitals, in second variation, and positive where parallel to the atom's spin.", "The dipolar part is summed over the spin density of the run without spin–orbit coupling. It leaves out each atom's field on itself, taking an atom to be all the points that lie nearest to it.", "In its projected form, r²SCAN sees the spin density only along the direction that is being tested, so a tilt of the spins away from that direction has no exchange field. Symmetry lets the spins cant when they lie along some of these directions. The projected form leaves out the energy of that canting, which can exceed the whole anisotropy, and reverse its sign.", "The finest k-mesh has 3,456 points. The directions' energies are summed on it by tetrahedra, which have no smearing but converge more slowly with the k-mesh. The density, the spin and orbital moments and the elements' shares have a Gaussian smearing of 0.1 eV. The PAW data and the cutoff, of 627 eV, are the defaults of the DFT code."]}, "run_times": {"this_property": ["r²SCAN single point (9 atoms, 432 k-points, spin-polarised): 33 s on 8 vCPUs (Intel Xeon).", "NumPy and SciPy, dipolar sum over the spin density: 4 s on 8 vCPUs (Intel Xeon).", "r²SCAN single point with force-theorem magnetic anisotropy, continued from the converged state (9 atoms, 432 k-points, 3,456-point k-mesh for the non-self-consistent bands, spin-polarised): 5.0 min on 8 vCPUs (Intel Xeon).", "Together these used 45 vCPU-minutes."]}}